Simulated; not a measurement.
{"reaction": "GaHBr2 → GaBr2 + H", "what": "Loss of H from dibromohydridogallium as a radical, in the gas", "about": "Each species is calculated as one uncharged molecule in vacuum, in its lowest form found, whatever its form in a real solid, liquid or vapour. Molecules are chosen to fill series, and some have never been made.", "series": ["Loss of H from MHBr2 as a radical, in the gas", "Loss of H from GaHZ2 as a radical, in the gas", "Loss of H from GaHₙBr₃₋ₙ as a radical, in the gas"], "method": {"program": "The DFT code, in Gaussian basis sets, with all electrons and scalar relativity (X2C).", "structures": "Shapes, conformers and spins were searched with the learned potential OrbMol-v2. The lowest few of each spin were then relaxed in PBE0-D3(BJ), which also gave the harmonic vibrations. That used x2c-TZVPPall on C and H, and the energies' basis on other atoms.", "energies": "Single points on those structures, each with a search for lower electronic states, in x2c-TZVPPall (quadruple zeta from K on) with added diffuse functions, and with no counterpoise correction. Open shells are unrestricted, and so is a singlet where that lowers it. Each species has the spin that is lowest in ωB97M-V, which is the main method. ωB97M(2) is a double hybrid.", "CCSD(T)": "On restricted Hartree–Fock orbitals, in x2c-TZVPPall, plus MP2's change on going to x2c-QZVPPall with added diffuse functions. Hf to Hg instead have cc-pwCVTZ-PP and cc-pwCVQZ-PP, with core potentials. The valence is correlated, with any shells just under it, and the rest is frozen. It isn't extrapolated to a complete basis.", "thermal_terms": "An ideal gas at 1 bar, of rigid rotors with PBE0-D3(BJ)'s unscaled harmonic vibrations. The entropy of modes under about 100 cm⁻¹ is damped by Grimme's formula. Only one conformer counts, so entropies and free energies of floppy molecules are rough. All the methods share these terms, and the spin–orbit shift.", "charges_and_bond_orders": "Intrinsic charges and spin populations come from the DFT code's own form of intrinsic atomic orbitals, and bond orders are Wiberg–Mayer indices in similar orbitals.", "spin_orbit_coupling": "Only degenerate radicals' first-order lowering is counted, from their PBE0 orbitals, or for a free atom from the DFT code's built-in PBE atom."}, "check_against_measurements": "This reaction counts as unchecked, as the check had too few cases like it. On 36 measured main-group bond enthalpies (nearly all to H, halogens or alkyls, and none of them to Ga or In), ωB97M-V is off by a mean of 10 kJ/mol (3.1%), and passes the marks that were set beforehand.", "check_of_the_search": "Of 139 random reactions that were searched again, with 2.5 times the effort and other random starts, 0 of 263 species and 2 of 32 saddles came out over 4 kJ/mol lower. The largest fall in a barrier was 41 kJ/mol (13%). The reaction enthalpies moved by a mean of 0.1 kJ/mol (0.04%). That leaves out 1 whose repeat hadn't ended.", "products_less_reactants": {"enthalpy_at_298_K_kJ_per_mol": {"ωB97M-V": 313.8, "PBE0-D3(BJ)": 300.0, "r²SCAN-D4": 303.8, "ωB97M(2)": 318.0, "CCSD(T)": 321.5}, "agreement": "The 5 values agree on its sign. They span 21 kJ/mol, or 7% of ωB97M-V's.", "its_parts_kJ_per_mol": {"ωB97M-V electronic energy": 327.4, "spin–orbit shift": 0.0, "PBE0-D3(BJ) zero-point energy": -19.0, "heating to 298 K": 5.3}, "PBE0-D3(BJ)_entropy_at_298_K_J_per_mol_K": 117, "ωB97M-V_Gibbs_energy_at_1_bar_kJ_per_mol": {"298 K": 279, "500 K": 255, "700 K": 231}, "D3(BJ)_dispersion's_part_of_PBE0's_value_kJ_per_mol": 1.1}, "the_broken_bond_in_PBE0-D3(BJ)": {"ligand": "H", "distances_Å": {"Ga–H": 1.534}, "bond_order": 0.89, "relaxed_force_constant_N_per_m": 247, "ligand's_intrinsic_charge_e": -0.13, "ligand's_Bader_charge_e": -0.3, "electronic_energy_to_part_the_unrelaxed_fragments_kJ_per_mol": 316, "their_relaxation_afterwards_kJ_per_mol": {"the rest": -3, "the ligand": 0}}, "ceilings_on_the_rate": {"method": "A rough ceiling, as no path was searched: the equilibrium constant, times the rate at which the two products would rejoin if every collision of hard spheres 5 Å across did so, and at most kT/h. A barrier to rejoining, a change of spin or the need to line up makes the real rate lower, perhaps by powers of ten. It's the forward rate alone, in the high-pressure limit, so a small molecule at a reactor's pressure can be far slower, and a surface far faster. The rates aren't checked against measurements, and an error of 10 kJ/mol changes one 8-fold at 300 °C. The methods share their entropies, whose error can be tenfold too, and isn't in the spread.", "200 °C": {"log10_of_the_rate_per_s": {"ωB97M-V": -17.9, "PBE0-D3(BJ)": -16.4, "r²SCAN-D4": -16.8, "ωB97M(2)": -18.4, "CCSD(T)": -18.8}, "spread_across_methods_in_powers_of_ten": 2.4, "in_ωB97M-V": {"set_by": "the products' parting", "ΔH_kJ_per_mol": 315, "log10_of_the_prefactor_of_exp(−ΔH/RT)_per_s": 16.9}}, "300 °C": {"log10_of_the_rate_per_s": {"ωB97M-V": -11.9, "PBE0-D3(BJ)": -10.6, "r²SCAN-D4": -11.0, "ωB97M(2)": -12.3, "CCSD(T)": -12.6}, "spread_across_methods_in_powers_of_ten": 2.0, "in_ωB97M-V": {"set_by": "the products' parting", "ΔH_kJ_per_mol": 316, "log10_of_the_prefactor_of_exp(−ΔH/RT)_per_s": 16.9}}, "400 °C": {"log10_of_the_rate_per_s": {"ωB97M-V": -7.7, "PBE0-D3(BJ)": -6.6, "r²SCAN-D4": -6.9, "ωB97M(2)": -8.0, "CCSD(T)": -8.3}, "spread_across_methods_in_powers_of_ten": 1.7, "in_ωB97M-V": {"set_by": "the products' parting", "ΔH_kJ_per_mol": 316, "log10_of_the_prefactor_of_exp(−ΔH/RT)_per_s": 16.9}}}, "species": [{"species": "GaHBr2", "name": "dibromohydridogallium", "formula": "HBr2Ga", "spin": "singlet", "starts_relaxed": {"by the learned potential": 16, "by DFT, until clearly higher": 3}, "in_PBE0-D3(BJ)": {"bonds_to_the_centre": [{"ligand": "H", "count": 1, "distances_Å": {"Ga–H": 1.534}, "bond_order": 0.89, "relaxed_force_constant_N_per_m": 247, "ligand's_intrinsic_charge_e": -0.13}, {"ligand": "Br", "count": 2, "distances_Å": {"Ga–Br": 2.264}, "bond_order": 1.07, "relaxed_force_constant_N_per_m": 211, "ligand's_intrinsic_charge_e": -0.24}], "angles_degrees": {"Br–Ga–Br": [116], "Br–Ga–H": [122]}, "centre's_charge_e": {"intrinsic": 0.61, "Bader": 1.32}, "dipole_moment_D": 1.45, "highest_filled_level_eV": -8.46, "orbital_gap_eV": 6.63, "zero_point_energy_kJ_per_mol": 22.7, "entropy_at_298_K_J_per_mol_K": 322, "strongest_harmonic_infrared_bands_[cm⁻¹,km/mol]": [[284, 12], [332, 76], [430, 23], [599, 110], [2058, 86]], "atoms_Å": "Ga 0.000 0.000 0.000; H 0.406 -0.933 -1.147; Br -0.054 2.250 -0.246; Br -0.581 -0.781 2.043"}}, {"species": "GaBr2", "name": "gallium dibromide", "formula": "Br2Ga", "spin": "doublet", "⟨S²⟩_in_ωB97M-V": 0.755, "starts_relaxed": {"by the learned potential": 8, "by DFT, until clearly higher": 3}, "in_PBE0-D3(BJ)": {"bonds_to_the_centre": [{"ligand": "Br", "count": 2, "distances_Å": {"Ga–Br": 2.308}, "bond_order": 1.1, "relaxed_force_constant_N_per_m": 168, "ligand's_intrinsic_charge_e": -0.22}], "angles_degrees": {"Br–Ga–Br": [121]}, "centre's_charge_e": {"intrinsic": 0.43, "Bader": 0.96}, "centre's_intrinsic_spin_population": 0.63, "dipole_moment_D": 1.49, "highest_filled_level_eV": -6.88, "orbital_gap_eV": 2.73, "zero_point_energy_kJ_per_mol": 3.8, "entropy_at_298_K_J_per_mol_K": 324, "strongest_harmonic_infrared_bands_[cm⁻¹,km/mol]": [[244, 11], [308, 68]], "atoms_Å": "Ga 0.000 0.000 0.000; Br 1.708 -1.542 -0.178; Br -0.503 0.976 2.030"}}, {"species": "H", "name": "hydrogen atom", "formula": "H", "smiles": "[H]", "spin": "doublet", "⟨S²⟩_in_ωB97M-V": 0.75}], "run_times": ["search over shapes, conformers and spins, with the learned potential OrbMol-v2, 2 runs (3 to 4 atoms): 10 to 12 s each on 4 vCPUs (AMD EPYC).", "PBE0-D3(BJ) relaxations and vibrations, in the DFT code, 3 runs (1 to 4 atoms): 4 to 206 s each on 4 vCPUs (AMD EPYC, Intel Xeon).", "single points in four functionals, with PBE0's charges and bond orders, in the DFT code, 3 runs (1 to 4 atoms): 7 to 58 s each on 4 vCPUs (AMD EPYC, Intel Xeon).", "CCSD(T) in a triple-zeta basis, and MP2 in a quadruple-zeta one, in the DFT code, 2 runs (3 to 4 atoms): 18 to 27 s each on 8 vCPUs (AMD EPYC).", "CCSD(T) in a triple-zeta basis, and MP2 in a quadruple-zeta one, in the DFT code (1 atoms): 2 s on 4 vCPUs (AMD EPYC).", "PBE0-D3(BJ) single points of the two unrelaxed fragments, in the DFT code (3 atoms): 12 s on 4 vCPUs (AMD EPYC)."]}